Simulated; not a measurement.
{"formula": "C15H15ClN2O3", "space_group": "P-1", "property": "band gap", "method": {"name": "HSE06, without phonons or spin–orbit coupling, but for the values that name the coupling", "program": "dft", "known_error": ""}, "notes": ["Coordinates of k are in the reciprocal axes of the conventional cell."], "values": {"band_gap_eV": 3.84, "gap_type": "indirect", "valence_top_at": "zone-boundary point k = (0, 0.5, −0.5)", "conduction_bottom_at": "zone-boundary point k = (0.5, −0.5, 0)", "least_direct_gap_eV": 3.97, "least_direct_gap_at": "zone-boundary point k = (0.5, 0, −0.5)", "band_gap_with_spin_orbit_eV": 3.84}, "structure": {"cell": {"a": 6.131, "b": 10.46, "c": 11.977, "alpha": 106.09, "beta": 98.75, "gamma": 106.2}, "sites": [["C", "2i", 0.0031, 0.3235, -0.0078], ["C", "2i", 0.0139, 0.9549, 0.8148], ["C", "2i", 0.0172, 0.8747, 0.597], ["C", "2i", 0.0864, 1.0016, 0.7119], ["C", "2i", 0.0671, 0.4908, 0.2304], ["C", "2i", 0.1497, 0.6101, 0.8323], ["C", "2i", 0.1787, 0.6928, 0.9502], ["C", "2i", 0.2186, 0.4234, 0.0558], ["C", "2i", 0.2479, 0.1291, 0.218], ["C", "2i", 0.2472, 0.2082, 0.4367], ["C", "2i", 0.2533, 0.5074, 0.175], ["C", "2i", 0.3063, 0.3341, 0.5505], ["C", "2i", 0.3184, 0.2553, 0.3334], ["C", "2i", 0.4887, 0.6073, 0.2369], ["C", "2i", 0.5104, 0.1902, 0.5898], ["H", "2i", 0.0044, 0.0783, 0.6973], ["H", "2i", 0.0254, 0.7398, 0.1006], ["H", "2i", 0.0577, 0.0465, 0.896], ["H", "2i", 0.0644, 0.9068, 0.5219], ["H", "2i", 0.1141, 0.8889, 0.836], ["H", "2i", 0.1086, 0.8015, 0.6095], ["H", "2i", 0.0888, 0.5547, 0.3223], ["H", "2i", 0.2942, 0.624, 0.7898], ["H", "2i", 0.2757, 0.0558, 0.7345], ["H", "2i", 0.2292, 0.3294, 0.3214], ["H", "2i", 0.294, 0.1664, 0.1452], ["H", "2i", 0.3616, 0.4357, 0.0126], ["H", "2i", 0.3489, 0.0595, 0.2281], ["H", "2i", 0.3795, 0.03, 0.4245], ["H", "2i", 0.507, 0.3132, 0.3592], ["O", "2i", 0.228, 0.4299, 0.5657], ["O", "2i", 0.3469, 0.3715, 0.8078], ["O", "2i", 0.363, 0.852, 0.3504], ["N", "2i", 0.3881, 0.1292, 0.4749], ["N", "2i", 0.4682, 0.3181, 0.6355], ["Cl", "2i", 0.4468, 0.8207, 0.0284]], "relaxed_in": "r²SCAN+rVV10", "starting_structure": "a measured one from the Crystallography Open Database"}, "ground_state": {"method": "r²SCAN+rVV10", "program": "dft", "energy_above_hull_meV_per_atom": 203, "band_gap_eV": 3.07, "magnetic_order": "none"}, "notes_on_the_results": {"notes": ["Spin–orbit coupling doesn't change the gap in r²SCAN on this structure, and so is taken not to change HSE06's.", "The remaining notes are on the crystal's structure and ground state.", "Its volume ends 7% smaller than in the measured structure from which it began. The calculation leaves out thermal and zero-point expansion."]}, "run_times": {"this_property": ["HSE06 single point with band energies (72 atoms, 12 k-points, bands at 6 k-points): 82 s on 32 vCPUs (Intel Xeon).", "r²SCAN single point, 2 runs (72 atoms): 14 s (72 k-points) and 20 s (16 k-points) on 16 vCPUs.", "r²SCAN single point with band energies, 3 runs (72 atoms, 16 k-points): from 14 s (bands at 67 k-points) to 56 s (bands at 89 k-points) on 16 vCPUs, summing to 86 s.", "r²SCAN+SOC single point with band energies (72 atoms, 16 k-points, with a search for the band edges over many further k-points): 61 s on 16 vCPUs (Intel Xeon).", "Together these used 92 vCPU-minutes.", "Of these, the runs added for a study of the band edges with spin–orbit coupling (methods run: r²SCAN, r²SCAN+SOC) used 48 vCPU-minutes.", "A calculation may also rest on runs that weren't added for it."]}}